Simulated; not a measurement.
{"formula": "Co3Al2Si3O12", "space_group": "Ia-3d", "property": "the elastic constants, and the bulk, shear and Young's moduli, in a hybrid", "method": {"name": "small strains in a hybrid, starting from the crystal as relaxed in r²SCANh", "program": "dft", "run_in": "r²SCANh", "as_run": ["The DFT code strained the relaxed crystal in r²SCANh. Its stresses aren't corrected for its coarse k-mesh, since we make no such correction for a magnetic insulator."], "in_general": "The crystal is strained slightly along each independent direction, in the hybrid that relaxed it and its own magnetic order. Each cell's atoms are relaxed on a coarse k-mesh, and r²SCAN's change of stress on a fine one corrects for that, except in a magnetic or correlated insulator, or where a strain nearly closes r²SCAN's gap. The moduli are Hill's means at 0 K. The DFT code relaxes the crystal and each strained cell's atoms, and gives the stresses. Our own scripts combine them and fit the constants."}, "notes": ["The DFT code strained the relaxed crystal in r²SCANh. Its stresses aren't corrected for its coarse k-mesh, since we make no such correction for a magnetic insulator."], "structure": {"cell": {"a": 11.414}, "sites": [["Co", "24c", 0.125, 0, 0.25], ["Al", "16a", 0, 0, 0], ["Si", "24d", 0.375, 0, 0.25], ["O", "96h", 0.0338, 0.0517, 0.6529]], "relaxed_in": "r²SCANh", "starting_structure": "a measured one from the Crystallography Open Database"}, "values": {"bulk_modulus_in_GPa": 192, "shear_modulus_in_GPa": 97, "Young's_modulus_in_GPa": 249}, "notes_on_the_results": {"notes": ["Elastic constants in GPa (atoms relaxed under strains of about 1%): C₁₁ = 326, C₁₂ = 125, C₄₄ = 95.0.", "A polycrystal, by Hill's mean: bulk modulus 192 GPa, shear modulus 97.1 GPa, Young's modulus 249 GPa, Poisson's ratio 0.28."]}, "run_times": {"this_calculation": ["r²SCANh relaxation in a fixed cell for the elastic constants, 3 runs (80 atoms, 2 k-points, spin-polarised): from 13 min (3 steps) to 43 min (8 steps) on 16 vCPUs (AMD EPYC), summing to 81 min."]}}